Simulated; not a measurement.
{"material": "amorphous Si₇₃H₂₇ at 1.958 g/cm³", "nominal_atomic_percent": {"H": 27.0, "Si": 73.0}, "how_its_cells_were_made": "Learned potentials (NEPs) cooled 6 melts of about 126 atoms (starting temperature 2000 to 2300 K) at 18 to 290 K/ps, at the stated density. Of several coolings of each, the amorphous one of lowest energy was annealed by the learned potential PET-MAD. The amorphous ones were 6 from NEP89. VASP, in r²SCAN+rVV10 without spin, then relaxed each glass's atoms at 0 K. Springs hindered gas molecules from forming while it was hot. The density is an input. So fast a quench leaves far more dangling bonds than a real film has, and the composition may really crystallise or unmix.", "cell": "Number 6 of 6. One cell's values scatter about the glass's.", "atoms_in_the_cell": {"H": 34, "Si": 92}, "structure": {"method": "A learned potential's quench, last relaxed in r²SCAN+rVV10 by our DFT code.", "cubic_cell_side_angstrom": 13.046, "positions_angstrom": {"H": [[5.26, 12.85, 7.19], [5.48, 7.44, 2.97], [9.73, 2.78, 2.76], [2.84, 11.17, 0.21], [9.14, 5.1, 12.77], [7.86, 4.2, 3.91], [11.11, 6.24, 3.0], [5.62, 9.53, 1.89], [9.53, 7.61, 4.17], [1.9, 7.71, 1.71], [6.99, 12.27, 0.23], [3.31, 1.04, 10.31], [6.0, 0.37, 2.63], [4.82, 11.58, 1.62], [10.33, 4.02, 4.55], [3.03, 2.93, 0.56], [6.26, 4.26, 12.89], [3.86, 0.56, 5.12], [8.51, 0.22, 4.16], [7.39, 7.68, 6.15], [3.91, 2.96, 2.38], [8.68, 6.77, 10.92], [6.15, 8.99, 4.59], [4.14, 0.76, 1.12], [7.67, 10.92, 3.59], [10.06, 0.78, 2.67], [8.99, 7.85, 1.78], [5.45, 11.18, 3.94], [6.43, 6.42, 0.57], [4.43, 5.62, 1.78], [5.13, 2.38, 11.93], [6.11, 2.82, 3.02], [8.65, 10.34, 6.06], [8.25, 2.45, 0.94]], "Si": [[9.44, 9.24, 1.44], [1.56, 8.7, 11.79], [8.0, 2.3, 10.94], [6.11, 3.47, 11.64], [2.01, 1.23, 11.02], [2.66, 3.02, 3.18], [12.69, 8.06, 0.01], [3.55, 4.46, 8.41], [10.61, 10.44, 10.91], [11.04, 3.1, 3.38], [6.65, 5.5, 8.06], [10.5, 4.77, 12.23], [1.38, 8.39, 6.84], [3.89, 10.56, 10.25], [1.41, 1.03, 3.13], [1.48, 10.5, 10.23], [10.22, 0.62, 6.81], [9.47, 0.2, 8.99], [3.48, 2.31, 7.45], [10.9, 4.96, 9.98], [10.0, 4.43, 6.15], [0.28, 1.74, 9.55], [2.15, 6.6, 10.96], [12.24, 9.18, 3.74], [9.05, 10.92, 3.03], [11.0, 2.73, 7.3], [8.03, 3.83, 7.28], [4.53, 8.44, 9.44], [0.85, 12.06, 6.61], [7.88, 7.39, 7.53], [1.9, 2.88, 12.64], [8.28, 0.28, 5.63], [9.62, 10.95, 8.89], [11.75, 9.58, 1.49], [2.2, 7.21, 3.09], [7.46, 11.22, 6.33], [0.97, 4.86, 11.94], [4.09, 10.4, 6.76], [4.46, 6.71, 10.99], [6.82, 8.62, 9.13], [10.97, 10.01, 7.2], [10.16, 7.85, 7.59], [3.23, 3.44, 5.39], [8.98, 1.49, 0.04], [6.0, 11.82, 10.29], [10.98, 7.24, 4.1], [1.38, 8.96, 4.55], [7.07, 0.74, 9.49], [7.31, 10.77, 8.64], [5.71, 10.31, 5.12], [4.67, 5.99, 6.92], [6.56, 3.54, 4.24], [3.17, 12.85, 4.02], [11.29, 6.36, 6.22], [1.49, 5.48, 8.97], [5.56, 1.22, 7.64], [12.94, 2.25, 0.64], [4.4, 6.43, 3.03], [0.28, 10.21, 8.01], [7.81, 7.95, 11.17], [4.85, 5.02, 4.83], [12.48, 1.5, 4.36], [1.23, 4.62, 5.63], [11.0, 2.45, 12.37], [9.64, 12.8, 1.68], [1.37, 1.19, 7.52], [8.8, 9.79, 12.27], [11.66, 11.89, 1.0], [2.44, 10.98, 5.2], [0.45, 6.3, 7.05], [11.45, 8.35, 11.13], [3.41, 10.0, 12.53], [12.31, 5.72, 0.29], [11.22, 1.04, 10.46], [6.03, 7.4, 12.58], [5.46, 9.48, 0.4], [11.41, 7.1, 9.33], [11.87, 12.63, 5.53], [0.08, 2.69, 6.28], [3.68, 8.15, 7.3], [0.58, 0.05, 1.14], [10.83, 10.7, 4.81], [12.57, 4.23, 2.05], [6.99, 2.14, 6.07], [6.85, 11.09, 12.38], [9.45, 3.34, 9.12], [4.66, 12.92, 2.2], [11.81, 12.22, 11.74], [13.04, 4.01, 9.97], [5.34, 4.85, 9.91], [1.09, 12.31, 11.86], [1.31, 4.98, 3.32]]}}, "density": {"method": "It's an input.", "g_per_cm3": 1.96}, "pressure": {"method": "The static pressure at that density, in r²SCAN+rVV10 by our DFT code.", "known_error": "It was within 1.5 GPa of VASP's in 19 films. It depends on the quench, and isn't a prediction of a deposited film's stress.", "gpa": 1.1}, "thermal_conductivity": {"method": "Calculated by the harmonic theory of Allen and Feldman, in r²SCAN+rVV10 without spin, by our plane-wave PAW DFT code. That relaxed the cell's atoms again at its volume, to 0.003 eV/Å, and found its force constants by perturbation theory, at 500 eV and the k-point (¼, ¼, ¼). They were interpolated to 4×4×4 wavevectors, with the long-ranged forces of the Born charges. A mode's diffusivity sums its couplings to the others by the heat flux, and we gave that sum's delta function a Gaussian's standard deviation of 1.1 meV, which is four spacings of the lower half of the modes. The modes have Bose–Einstein statistics, and the structure is frozen at every temperature. Anharmonicity, the long free paths of sound waves, any electrons' heat and a film's interfaces are left out.", "known_error": "It failed its check, and can read far too low. For 17 films of silicon nitride, silicon and carbon at room temperature, it gave a median 0.7 of the measured value, and 0.4 to 1.0 for eight in ten. It told them apart no better than one constant does. Hydrogenated silicon came out at a third of the measured value, and a bulk diamond-like carbon at under a tenth. Three carbon films read 0.8 to 1.5 at room temperature, and 0.4 to 0.9 at 100 K.", "at_300_k_w_per_m_k": 0.488, "along_x_y_and_z_at_300_k_w_per_m_k": [0.481, 0.562, 0.423], "by_temperature_w_per_m_k": {"100 K": 0.307, "150 K": 0.39, "200 K": 0.439, "250 K": 0.469, "300 K": 0.488, "400 K": 0.511, "500 K": 0.522, "600 K": 0.529}}, "dielectric_response": {"method": "Perturbation theory in r²SCAN+rVV10 by our DFT code, on a shifted 2×2×2 mesh, with the ions' part from the harmonic modes at Γ. One soft mode can dominate that part in a cell.", "known_error": "These weren't checked against measurements, and defect levels in a quenched cell's gap can inflate them. In 16 cells the electronic constant was a median 7% above that of a method in VASP, and the static one 11%.", "electronic_dielectric_constant": 11.8, "static_dielectric_constant": 13.1, "mean_born_charges_e": {"H": -0.59, "Si": 0.22}}, "run_times": ["r²SCAN+rVV10 relaxation, perturbation theory with a field and Allen–Feldman sums in our DFT code (126 atoms): 2,513 s on 16 vCPUs (AMD EPYC)."]}